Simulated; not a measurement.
{"formula": "Cu2ZnSnS4", "space_group": "I-42m", "property": "second-order optical susceptibility", "method": {"name": "r²SCAN perturbation theory to third order, for the electrons at low frequency with the ions held", "program": "The DFT code, with our own scripts for the figures over directions", "known_error": "The error of these figures isn't known, since our tests against measurement counted no such run."}, "notes": ["The response has local fields but no excitons, and keeps r²SCAN's own gap, which is about 0.3 eV on its k-mesh, though a mesh can miss the band edges.", "Where copper's 3d shell is filled, it lies too high in r²SCAN, which tends to make the gap far too narrow, so the electrons' response may be several times too large.", "A direction in square brackets is a lattice vector's.", "The values leave out spin–orbit coupling.", "The remaining notes are on the crystal's structure and ground state.", "The ground state's two gaps alone don't show whether spin–orbit coupling has inverted the bands.", "r²SCAN puts Cu's and Ag's filled d levels too high, so such a compound's gap is typically 0.6 to 1.1 eV too narrow, and can close."], "caution": "Some of these results are doubtful; see the notes after them.", "values": {"powder_d_pm_per_V": null, "largest_d_with_pump_and_harmonic_polarised_alike_pm_per_V": null}, "structure": {"cell": {"a": 5.404, "c": 10.857}, "sites": [["Cu", "4d", 0, 0.5, 0.25], ["Zn", "2a", 0, 0, 0], ["Sn", "2b", 0, 0, 0.5], ["S", "8i", 0.2425, 0.2425, 0.1328]], "relaxed_in": "r²SCAN", "starting_structure": "a calculated one from the Materials Project"}, "ground_state": {"method": "r²SCAN", "program": "dft", "energy_above_hull_meV_per_atom": 5, "magnetic_order": "none"}, "notes_on_the_results": {"notes": ["This run failed a check, so its figures are only in these notes, as calculated, and aren't given as values. In r²SCAN the least direct gap is only 0.34 eV, which is too small for us to rely on a response of third order.", "d = χ⁽²⁾/2 in pm/V, with x, y and z along a, b and c: d₁₄ = +66.2, and symmetry gives the rest.", "Kurtz and Perry's root mean square over orientations, as for a powder, is 56.0 pm/V. With the pump and its harmonic polarised alike, d reaches 76.5 pm/V, along [221].", "The electrons' refractive index at low frequency is 3.030 for light polarised across c and 3.141 along it. Miller's ratio, the powder's d over the cube of the mean susceptibility of 8.41, is 0.094 pm/V. The run bounds its own numerical error at 0.67 pm/V in an entry of d."]}, "run_times": {"this_property": ["r²SCAN DFPT Raman tensors and χ⁽²⁾ with their ground state (8 atoms, 5×5×5 k-mesh, 1,200-point k-mesh for the field's response in a reduced basis): 30 min on 16 vCPUs (AMD EPYC)."]}}